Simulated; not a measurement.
{"reaction": "[AlH2Br]2 → 2 AlH2Br", "what": "Splitting the dimer of bromodihydridoaluminium, in the gas", "about": "Each species is calculated as one uncharged molecule in vacuum, in its lowest form found, whatever its form in a real solid, liquid or vapour. Molecules are chosen to fill series, and some have never been made.", "series": ["Splitting the dimer of MH2Br, in the gas", "Splitting the dimer of AlBrZ2, in the gas", "Splitting the dimer of AlH2Z, in the gas"], "method": {"program": "The DFT code, in Gaussian basis sets, with all electrons and scalar relativity (X2C).", "structures": "Shapes, conformers and spins were searched with the learned potential OrbMol-v2. The lowest few of each spin were then relaxed in PBE0-D3(BJ), which also gave the harmonic vibrations. That used x2c-TZVPPall on C and H, and the energies' basis on other atoms.", "energies": "Single points on those structures, each with a search for lower electronic states, in x2c-TZVPPall (quadruple zeta from K on) with added diffuse functions, and with no counterpoise correction. Open shells are unrestricted, and so is a singlet where that lowers it. Each species has the spin that is lowest in ωB97M-V, which is the main method. ωB97M(2) is a double hybrid.", "CCSD(T)": "On restricted Hartree–Fock orbitals, in x2c-TZVPPall, plus MP2's change on going to x2c-QZVPPall with added diffuse functions. Hf to Hg instead have cc-pwCVTZ-PP and cc-pwCVQZ-PP, with core potentials. The valence is correlated, with any shells just under it, and the rest is frozen. It isn't extrapolated to a complete basis.", "thermal_terms": "An ideal gas at 1 bar, of rigid rotors with PBE0-D3(BJ)'s unscaled harmonic vibrations. The entropy of modes under about 100 cm⁻¹ is damped by Grimme's formula. Only one conformer counts, so entropies and free energies of floppy molecules are rough. All the methods share these terms, and the spin–orbit shift.", "charges_and_bond_orders": "Intrinsic charges and spin populations come from the DFT code's own form of intrinsic atomic orbitals, and bond orders are Wiberg–Mayer indices in similar orbitals.", "spin_orbit_coupling": "Only degenerate radicals' first-order lowering is counted, from their PBE0 orbitals, or for a free atom from the DFT code's built-in PBE atom."}, "check_against_measurements": "This reaction counts as unchecked, as the check had too few cases like it. On 20 measured enthalpies of splitting dimers (halides of Li, Na, K, Al, Ga, In, Sn and Fe, and Al2Me6), ωB97M-V is off by a mean of 5 kJ/mol (3.1%), and passes the marks that were set beforehand.", "check_of_the_search": "Of 139 random reactions that were searched again, with 2.5 times the effort and other random starts, 0 of 263 species and 2 of 32 saddles came out over 4 kJ/mol lower. The largest fall in a barrier was 41 kJ/mol (13%). The reaction enthalpies moved by a mean of 0.1 kJ/mol (0.04%). That leaves out 1 whose repeat hadn't ended.", "products_less_reactants": {"enthalpy_at_298_K_kJ_per_mol": {"ωB97M-V": 120.5, "PBE0-D3(BJ)": 132.3, "r²SCAN-D4": 131.6, "ωB97M(2)": 120.2, "CCSD(T)": 123.3}, "agreement": "The 5 values agree on its sign. They span 12 kJ/mol, or 10% of ωB97M-V's.", "its_parts_kJ_per_mol": {"ωB97M-V electronic energy": 129.2, "spin–orbit shift": 0.0, "PBE0-D3(BJ) zero-point energy": -10.3, "heating to 298 K": 1.6}, "PBE0-D3(BJ)_entropy_at_298_K_J_per_mol_K": 151, "ωB97M-V_Gibbs_energy_at_1_bar_kJ_per_mol": {"298 K": 75, "500 K": 44, "700 K": 13}, "D3(BJ)_dispersion's_part_of_PBE0's_value_kJ_per_mol": 11.5}, "ceilings_on_the_rate": {"method": "A rough ceiling, as no path was searched: the equilibrium constant, times the rate at which the two products would rejoin if every collision of hard spheres 5 Å across did so, and at most kT/h. A barrier to rejoining, a change of spin or the need to line up makes the real rate lower, perhaps by powers of ten. It's the forward rate alone, in the high-pressure limit, so a small molecule at a reactor's pressure can be far slower, and a surface far faster. The rates aren't checked against measurements, and an error of 10 kJ/mol changes one 8-fold at 300 °C. The methods share their entropies, whose error can be tenfold too, and isn't in the spread.", "200 °C": {"log10_of_the_rate_per_s": {"ωB97M-V": 4.1, "PBE0-D3(BJ)": 2.8, "r²SCAN-D4": 2.9, "ωB97M(2)": 4.2, "CCSD(T)": 3.8}, "spread_across_methods_in_powers_of_ten": 1.3, "in_ωB97M-V": {"set_by": "the products' parting", "ΔH_kJ_per_mol": 119, "log10_of_the_prefactor_of_exp(−ΔH/RT)_per_s": 17.2}}, "300 °C": {"log10_of_the_rate_per_s": {"ωB97M-V": 6.4, "PBE0-D3(BJ)": 5.4, "r²SCAN-D4": 5.4, "ωB97M(2)": 6.5, "CCSD(T)": 6.2}, "spread_across_methods_in_powers_of_ten": 1.1, "in_ωB97M-V": {"set_by": "the products' parting", "ΔH_kJ_per_mol": 118, "log10_of_the_prefactor_of_exp(−ΔH/RT)_per_s": 17.2}}, "400 °C": {"log10_of_the_rate_per_s": {"ωB97M-V": 8.0, "PBE0-D3(BJ)": 7.1, "r²SCAN-D4": 7.2, "ωB97M(2)": 8.1, "CCSD(T)": 7.8}, "spread_across_methods_in_powers_of_ten": 0.9, "in_ωB97M-V": {"set_by": "the products' parting", "ΔH_kJ_per_mol": 116, "log10_of_the_prefactor_of_exp(−ΔH/RT)_per_s": 17.1}}}, "species": [{"species": "[AlH2Br]2", "name": "bromodihydridoaluminium dimer", "formula": "H4Al2Br2", "spin": "singlet", "starts_relaxed": {"by the learned potential": 48, "by DFT, until clearly higher": 7}, "in_PBE0-D3(BJ)": {"bonds_to_the_centre": [{"ligand": "H", "count": 3, "distances_Å": {"Al–H": 1.571}, "bond_order": 0.93, "relaxed_force_constant_N_per_m": 222, "ligand's_intrinsic_charge_e": -0.2}, {"ligand": "Br", "count": 1, "binds": "bridging", "distances_Å": {"Al–Br": [2.432, 2.465]}, "sum_of_those_bonds'_orders": 1.17, "ligand's_intrinsic_charge_e": -0.2}, {"ligand": "H", "count": 1, "binds": "bridging", "distances_Å": {"Al–H": [1.713, 1.731]}, "sum_of_those_bonds'_orders": 0.86, "ligand's_intrinsic_charge_e": -0.25}, {"ligand": "Br", "count": 1, "distances_Å": {"Al–Br": 2.25}, "bond_order": 1.0, "relaxed_force_constant_N_per_m": 209, "ligand's_intrinsic_charge_e": -0.31}], "angles_degrees": {"Br–Al–H": [88, 109], "H–Al–H": [107, 108, 129]}, "distance_between_the_centres_Å": 2.853, "bond_order_between_the_centres": 0.18, "centre's_charge_e": {"intrinsic": 0.66, "Bader": 2.25}, "dipole_moment_D": 1.37, "highest_filled_level_eV": -8.48, "orbital_gap_eV": 7.37, "zero_point_energy_kJ_per_mol": 84.1, "entropy_at_298_K_J_per_mol_K": 379, "strongest_harmonic_infrared_bands_[cm⁻¹,km/mol]": [[582, 168], [612, 266], [717, 317], [1263, 157], [1621, 659]], "atoms_Å": "Al 0.000 0.000 0.000; H -1.544 -0.175 -0.230; H 1.175 -0.085 -1.042; Br 0.658 -1.232 2.031; Al 0.735 1.152 2.505; H 0.233 1.462 0.897; H 2.211 1.628 2.712; Br -0.967 1.748 3.852"}}, {"species": "AlH2Br", "name": "bromodihydridoaluminium", "formula": "H2AlBr", "spin": "singlet", "starts_relaxed": {"by the learned potential": 16, "by DFT, until clearly higher": 3}, "in_PBE0-D3(BJ)": {"bonds_to_the_centre": [{"ligand": "H", "count": 2, "distances_Å": {"Al–H": 1.574}, "bond_order": 0.9, "relaxed_force_constant_N_per_m": 220, "ligand's_intrinsic_charge_e": -0.23}, {"ligand": "Br", "count": 1, "distances_Å": {"Al–Br": 2.252}, "bond_order": 1.05, "relaxed_force_constant_N_per_m": 211, "ligand's_intrinsic_charge_e": -0.31}], "angles_degrees": {"Br–Al–H": [118], "H–Al–H": [125]}, "centre's_charge_e": {"intrinsic": 0.77, "Bader": 2.24}, "dipole_moment_D": 1.18, "highest_filled_level_eV": -8.26, "orbital_gap_eV": 6.51, "zero_point_energy_kJ_per_mol": 36.9, "entropy_at_298_K_J_per_mol_K": 265, "strongest_harmonic_infrared_bands_[cm⁻¹,km/mol]": [[484, 45], [588, 175], [767, 300], [1951, 96], [1969, 196]], "atoms_Å": "Al 0.000 0.000 0.000; H -0.291 -0.179 -1.537; H 1.069 0.984 0.606; Br -1.204 -1.245 1.440"}}], "notes_on_the_results": {"remarks": ["The dimer is bridged by 1 Br and 1 H."]}, "run_times": ["search over shapes, conformers and spins, with the learned potential OrbMol-v2, 2 runs (4 to 8 atoms): 12 to 36 s each on 4 vCPUs (Intel Xeon).", "PBE0-D3(BJ) relaxations and vibrations, in the DFT code, 2 runs (4 to 8 atoms): 51 to 603 s each on 4 vCPUs (AMD EPYC).", "single points in four functionals, with PBE0's charges and bond orders, in the DFT code, 2 runs (4 to 8 atoms): 27 to 73 s each on 4 vCPUs (AMD EPYC).", "CCSD(T) in a triple-zeta basis, and MP2 in a quadruple-zeta one, in the DFT code (8 atoms): 27 s on 16 vCPUs (AMD EPYC).", "CCSD(T) in a triple-zeta basis, and MP2 in a quadruple-zeta one, in the DFT code (4 atoms): 9 s on 4 vCPUs (AMD EPYC)."]}